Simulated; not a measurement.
{"material": "Fm-3m TaC(100) on P6/mmm VB₂(10-11)", "family": "joints between two conductors", "design": {"substrate": "VB2", "film": "TaC", "fit": 1}, "method": "One abrupt interface between two stoichiometric slabs in vacuum, at 0 K, with the film strained to the substrate. Indices are on the axes of each space group's standard setting. Each crystal was relaxed beforehand in r²SCAN+rVV10 in VASP. The learned potential PET-MAD ranked its faces and endings, and with D3 chose the arrangement, and but for magnetic metals and some other magnets set the film's thinning and inner displacements and each slab's far face, which DFT holds as they are. r²SCAN+rVV10 in our DFT code (PAW, 480 eV, dipole correction) relaxed up to 6 Å on each side of the interface, and the same atoms of each slab alone, for up to three pairs of endings. The values are those of the pair with the highest work of separation less the cost of its two cuts, which is the potential's less what the bare slabs gain in DFT.", "check_against_measurements": {"summary": "The works were compared with published values for 30 pairs. The 6 pairs of solid elements, whose values rest on estimated surface energies, were 0.27 J/m² off (root mean square), but the 24 of a metal on a carbide, nitride or boride, mostly measured as liquid drops and then raised by 28% (the median by which the solid metals' calculated surface energies exceed their liquids' measured surface tensions), were 1.3 J/m² too high on average, and their differences hardly beat predicting none (1.15 against 1.26 J/m²). The work functions of 41 faces, nearly all of elements, were 0.31 eV off, and 0.11 eV too low on average. Works between other compounds, and the distance, are unchecked. About a fifth of the library was added after this comparison: most of its magnets, ordered alloys and semimetals, every crystal of over 24 atoms, and those with Pr, Nd or a noble gas.", "properties": {"work of separation": {"bar": "missed, with an error in a change of 1.18 J/m², against a bar of 0.45 and 1.44 for predicting no change", "least_change_taken_as_resolved": "1.45 J/m²"}, "contact potential": {"bar": "missed, with an error in a change of 0.41 eV, against a bar of 0.30 and 0.82 for predicting no change", "least_change_taken_as_resolved": "0.45 eV"}}}, "warnings": ["Nothing tests how far the two crystals would react in time, or whether this interface could be grown. Other faces, endings or oxygen contents can give very different values."], "substrate": {"formula": "VB2", "space_group": "P6/mmm", "lattice_lengths_A": [2.986, 2.986, 3.008], "face": "(10-11)", "cells_in_the_ending": 1, "outer_planes_before_relaxing": "B, V at 0.3 Å, B at 0.7 Å, B at 2.0 Å", "on_the_relaxed_bare_face": "each element's outermost atom lies at a depth of 0.0 Å for B and 0.4 Å for V", "bare_work_function_eV": 4.73}, "film": {"formula": "TaC", "space_group": "Fm-3m", "lattice_lengths_A": [4.455, 4.455, 4.455], "face": "(100)", "cells_in_the_ending": 1, "outer_planes_before_relaxing": "TaC, TaC at 2.2 Å", "on_the_relaxed_bare_face": "each element's outermost atom lies at a depth of 0.0 Å for C and 0.2 Å for Ta", "note": "The lattice lengths are the unstrained crystal's, and the bare levels the strained film's.", "bare_work_function_eV": 3.57}, "fit": "10 cells of TaC(100) on 8 of VB₂(10-11), with [001] along [2-1-1-3], in 94.7 Å² and 264 atoms; the film is strained by +0.4% and −4.9% in the plane and +0.7% along its normal", "values": {"work_of_separation_J_per_m2": 2.02, "shortest_distance_across_A": 1.61, "contact_potential_eV": -1.16}, "standard_errors": {}, "definitions": {"work_of_separation_J_per_m2": "The energy to part the interface into two relaxed slabs, with the film still strained.", "shortest_distance_across_A": "The shortest distance between an atom of the substrate and one of the film.", "contact_potential_eV": "The film's work function less the substrate's, on the bare faces that join."}, "search": ["the learned potential PET-MAD, with D3's dispersion, relaxed 32 placings, and has a work of separation of 2.42 J/m² for this one", "VB₂ ends, before relaxing and in one cell of its face, in B, V at 0.3 Å, B at 0.7 Å, B at 2.0 Å", "TaC ends, before relaxing and in one cell of its face, in TaC, TaC at 2.2 Å"], "other_endings": [], "bonding": "shortest distance across 1.61 Å (C–B, the film's atom first); contacts within 1.17 times their covalent radii and 0.7 Å of both atoms' shortest: C–B 4.2 per nm² at 1.61–1.76 Å, C–V 5.3 per nm² at 2.26–2.53 Å, Ta–B 11.6 per nm² at 2.34–2.95 Å, Ta–V 9.5 per nm² at 2.70–3.36 Å", "structure": {"cell_A": [[1.493, 3.967, 0.0], [-20.899, 7.933, 0.0], [0.0, 0.0, 38.4]], "symbols": "B V B B V B B V B B V B B V B B V B B V B B V B B V B B V B B V B B V B B V B B V B B V B B V B B V B B V B B V B B V B B V B B V B B V B B V B B V B B V B B V B B V B B V B B V B B V B B V B B V B B V B B V B B V B B V B B V B B V B B V B B V B B V B B V B B V B B V B B V B B V B B V B Ta C Ta C Ta C Ta C Ta C Ta C Ta C Ta C Ta C Ta C Ta C Ta C Ta C Ta C Ta C Ta C Ta C Ta C Ta C Ta C Ta C Ta C Ta C Ta C Ta C Ta C Ta C Ta C Ta C Ta C Ta C Ta C Ta C Ta C Ta C Ta C Ta C Ta C Ta C Ta C Ta C Ta C Ta C Ta C Ta C Ta C Ta C Ta C Ta C Ta C Ta C Ta C Ta C Ta C Ta C Ta C Ta C Ta C Ta C Ta C", "substrate_atoms": 144, "positions_from_the_learned_potential_A": [[-17.91, 9.15, 7.34], [-19.41, 7.53, 7.76], [-16.42, 9.78, 7.76], [-17.91, 6.87, 9.26], [-17.91, 9.14, 9.63], [-19.41, 7.44, 9.92], [-16.42, 8.56, 11.23], [-17.91, 6.84, 11.56], [-17.91, 9.11, 11.88], [-17.91, 10.23, 13.19], [-16.41, 8.54, 13.53], [-17.91, 6.83, 13.86], [-17.89, 7.95, 15.18], [-17.91, 10.21, 15.5], [-16.4, 8.54, 15.86], [-16.41, 9.64, 17.25], [-17.82, 7.9, 17.44], [-18.03, 10.2, 18.07], [-14.93, 9.15, 7.34], [-16.42, 7.53, 7.76], [-14.93, 5.82, 7.76], [-14.93, 6.87, 9.26], [-14.93, 9.14, 9.63], [-16.42, 7.44, 9.92], [-13.44, 8.56, 11.23], [-14.93, 6.84, 11.56], [-14.93, 9.11, 11.88], [-16.42, 6.26, 13.19], [-13.44, 8.54, 13.5], [-14.92, 6.84, 13.85], [-14.9, 7.98, 15.17], [-16.38, 6.27, 15.49], [-13.39, 8.54, 15.82], [-14.8, 5.7, 17.22], [-14.81, 7.98, 17.41], [-16.33, 6.25, 17.73], [-10.45, 5.18, 7.34], [-10.45, 7.53, 7.76], [-8.96, 5.82, 7.76], [-8.96, 6.87, 9.26], [-10.45, 5.17, 9.63], [-10.45, 7.44, 9.92], [-8.96, 4.59, 11.23], [-8.96, 6.84, 11.56], [-10.45, 5.14, 11.88], [-10.45, 6.26, 13.19], [-8.96, 4.55, 13.47], [-8.96, 6.82, 13.8], [-10.45, 3.98, 15.08], [-10.45, 6.25, 15.39], [-8.97, 4.53, 15.7], [-8.97, 5.64, 17.0], [-8.96, 7.89, 17.27], [-10.4, 6.19, 17.72], [-13.43, 5.18, 7.34], [-13.44, 7.53, 7.76], [-11.94, 5.82, 7.76], [-11.94, 6.87, 9.26], [-13.43, 5.17, 9.63], [-13.44, 7.44, 9.92], [-11.94, 4.59, 11.23], [-11.94, 6.84, 11.56], [-13.44, 5.14, 11.88], [-13.44, 6.26, 13.19], [-11.94, 4.57, 13.48], [-11.94, 6.83, 13.81], [-11.93, 7.97, 15.09], [-13.41, 6.28, 15.43], [-11.92, 4.57, 15.73], [-11.92, 5.67, 17.09], [-11.83, 7.91, 17.22], [-13.27, 6.15, 18.09], [-7.46, 5.18, 7.34], [-8.96, 3.56, 7.76], [-5.97, 5.82, 7.76], [-7.46, 2.91, 9.26], [-7.46, 5.17, 9.63], [-8.96, 3.47, 9.92], [-5.97, 4.59, 11.23], [-7.46, 2.88, 11.56], [-7.46, 5.14, 11.88], [-7.46, 6.26, 13.19], [-5.98, 4.55, 13.49], [-7.46, 2.85, 13.81], [-7.48, 3.96, 15.1], [-7.48, 6.23, 15.38], [-6.0, 4.5, 15.76], [-6.01, 5.62, 17.07], [-7.58, 3.95, 17.33], [-7.51, 6.22, 17.53], [-4.48, 5.18, 7.34], [-5.97, 3.56, 7.76], [-4.48, 1.85, 7.76], [-4.48, 2.91, 9.26], [-4.48, 5.17, 9.63], [-5.97, 3.47, 9.92], [-2.99, 4.59, 11.23], [-4.48, 2.88, 11.56], [-4.48, 5.14, 11.88], [-5.97, 2.3, 13.19], [-2.99, 4.55, 13.51], [-4.48, 2.84, 13.83], [-4.5, 3.95, 15.13], [-4.51, 6.21, 15.44], [-3.03, 4.51, 15.81], [-3.09, 5.61, 17.17], [-4.57, 3.87, 17.36], [-4.59, 6.19, 17.77], [0.0, 1.21, 7.34], [-0.0, 3.56, 7.76], [-19.41, 9.78, 7.76], [-19.41, 10.84, 9.26], [0.0, 1.21, 9.63], [0.0, 3.47, 9.92], [-19.41, 8.56, 11.23], [-19.41, 10.81, 11.56], [0.0, 1.17, 11.88], [-0.0, 2.3, 13.19], [-19.4, 8.53, 13.52], [-19.4, 10.78, 13.86], [-20.9, 7.94, 15.16], [-0.0, 2.26, 15.48], [-19.38, 8.49, 15.85], [-19.4, 9.58, 17.2], [1.44, 3.96, 17.37], [-0.05, 2.15, 17.89], [-2.98, 1.21, 7.34], [-2.99, 3.56, 7.76], [-1.49, 1.85, 7.76], [-1.49, 2.91, 9.26], [-2.98, 1.21, 9.63], [-2.99, 3.47, 9.92], [-1.49, 0.62, 11.23], [-1.49, 2.88, 11.56], [-2.99, 1.17, 11.88], [-2.99, 2.3, 13.19], [-1.5, 0.59, 13.51], [-1.49, 2.85, 13.85], [-1.51, 3.96, 15.16], [-3.01, 2.26, 15.44], [-0.02, 4.51, 15.82], [-1.55, 1.69, 17.12], [-1.58, 3.95, 17.47], [-3.05, 2.26, 17.57], [-1.73, 4.01, 30.81], [0.36, 3.22, 31.06], [-2.48, 2.03, 28.66], [-1.74, 4.01, 28.74], [-1.73, 4.01, 26.48], [-3.82, 4.8, 26.48], [-2.47, 2.06, 24.22], [-1.72, 4.04, 24.24], [-1.7, 4.06, 22.01], [-2.45, 2.08, 21.97], [-2.48, 2.12, 19.77], [-1.71, 4.09, 19.71], [-5.91, 5.6, 30.81], [-3.82, 4.81, 31.06], [-6.66, 3.61, 28.66], [-5.92, 5.6, 28.74], [-5.91, 5.6, 26.48], [-8.0, 6.39, 26.48], [-6.66, 3.64, 24.26], [-5.91, 5.62, 24.31], [-5.92, 5.64, 22.13], [-6.64, 3.65, 22.05], [-6.58, 3.64, 19.88], [-5.91, 5.63, 19.95], [-4.57, 2.82, 30.81], [-2.48, 2.03, 31.06], [-3.83, 4.8, 28.66], [-4.57, 2.82, 28.74], [-4.57, 2.82, 26.48], [-6.66, 3.61, 26.48], [-3.81, 4.83, 24.24], [-4.56, 2.85, 24.26], [-4.5, 2.9, 22.04], [-3.79, 4.89, 22.01], [-3.8, 4.94, 19.84], [-4.51, 2.96, 19.74], [-10.09, 7.19, 30.81], [-8.0, 6.39, 31.06], [-10.84, 5.2, 28.66], [-10.1, 7.18, 28.74], [-10.09, 7.18, 26.48], [-12.18, 7.98, 26.48], [-10.86, 5.18, 24.19], [-10.11, 7.17, 24.25], [-10.1, 7.14, 22.09], [-10.86, 5.17, 21.94], [-10.88, 5.11, 19.78], [-10.3, 7.2, 18.94], [-8.75, 4.41, 30.81], [-6.66, 3.62, 31.06], [-8.01, 6.39, 28.66], [-8.75, 4.41, 28.74], [-8.75, 4.41, 26.48], [-10.84, 5.2, 26.48], [-8.0, 6.39, 24.22], [-8.76, 4.41, 24.24], [-8.78, 4.42, 22.0], [-8.01, 6.39, 21.98], [-7.89, 6.36, 19.76], [-8.73, 4.42, 19.67], [-14.27, 8.77, 30.81], [-12.18, 7.98, 31.06], [-15.02, 6.79, 28.66], [-14.28, 8.77, 28.74], [-14.27, 8.77, 26.48], [-16.36, 9.56, 26.48], [-15.05, 6.76, 24.22], [-14.29, 8.74, 24.26], [-14.36, 8.7, 22.05], [-15.07, 6.71, 21.99], [-15.12, 6.67, 19.81], [-14.33, 8.62, 19.72], [-12.93, 6.0, 30.81], [-10.84, 5.2, 31.06], [-12.18, 7.98, 28.66], [-12.93, 5.99, 28.74], [-12.93, 5.99, 26.48], [-15.02, 6.79, 26.48], [-12.21, 7.95, 24.22], [-12.96, 5.97, 24.25], [-12.94, 5.91, 22.01], [-12.22, 7.91, 21.98], [-12.31, 7.89, 19.84], [-13.01, 5.9, 19.73], [-18.45, 10.36, 30.81], [-16.36, 9.56, 31.06], [-19.2, 8.37, 28.66], [-18.46, 10.36, 28.74], [-18.45, 10.36, 26.48], [0.36, 3.22, 26.48], [-19.19, 8.37, 24.21], [-18.46, 10.36, 24.24], [-18.42, 10.36, 22.0], [-19.22, 8.39, 21.94], [-19.19, 8.39, 19.77], [-18.43, 10.36, 19.72], [-17.11, 7.58, 30.81], [-15.02, 6.79, 31.06], [-16.36, 9.56, 28.66], [-17.11, 7.58, 28.74], [-17.11, 7.58, 26.48], [-19.2, 8.37, 26.48], [-16.38, 9.55, 24.23], [-17.12, 7.57, 24.24], [-17.15, 7.57, 22.01], [-16.38, 9.54, 21.93], [-16.32, 9.53, 19.58], [-17.18, 7.6, 19.73], [-0.39, 1.24, 30.81], [-19.2, 8.38, 31.06], [0.35, 3.22, 28.66], [-0.39, 1.23, 28.74], [-0.39, 1.23, 26.48], [-2.48, 2.03, 26.48], [0.37, 3.24, 24.22], [-0.38, 1.25, 24.23], [-0.39, 1.28, 22.02], [0.38, 3.26, 22.02], [0.33, 3.31, 19.87], [-0.34, 1.29, 19.38]], "relaxed_positions_A": [[-17.91, 9.15, 7.34], [-19.41, 7.53, 7.76], [-16.42, 9.78, 7.76], [-17.91, 6.87, 9.26], [-17.91, 9.14, 9.63], [-19.41, 7.44, 9.92], [-16.42, 8.56, 11.23], [-17.91, 6.84, 11.56], [-17.91, 9.11, 11.88], [-17.91, 10.23, 13.19], [-16.42, 8.54, 13.53], [-17.91, 6.83, 13.88], [-17.89, 7.96, 15.2], [-17.9, 10.22, 15.51], [-16.4, 8.54, 15.9], [-16.42, 9.65, 17.29], [-17.84, 7.92, 17.48], [-18.05, 10.21, 18.14], [-14.93, 9.15, 7.34], [-16.42, 7.53, 7.76], [-14.93, 5.82, 7.76], [-14.93, 6.87, 9.26], [-14.93, 9.14, 9.63], [-16.42, 7.44, 9.92], [-13.44, 8.56, 11.23], [-14.93, 6.84, 11.56], [-14.93, 9.11, 11.88], [-16.42, 6.26, 13.19], [-13.44, 8.54, 13.51], [-14.93, 6.84, 13.86], [-14.9, 7.98, 15.19], [-16.39, 6.28, 15.54], [-13.4, 8.54, 15.85], [-14.79, 5.68, 17.28], [-14.81, 7.96, 17.45], [-16.34, 6.26, 17.76], [-10.45, 5.18, 7.34], [-10.45, 7.53, 7.76], [-8.96, 5.82, 7.76], [-8.96, 6.87, 9.26], [-10.45, 5.17, 9.63], [-10.45, 7.44, 9.92], [-8.96, 4.59, 11.23], [-8.96, 6.84, 11.56], [-10.45, 5.14, 11.88], [-10.45, 6.26, 13.19], [-8.96, 4.56, 13.48], [-8.96, 6.83, 13.82], [-10.46, 3.98, 15.11], [-10.45, 6.24, 15.43], [-8.97, 4.54, 15.73], [-8.97, 5.61, 17.07], [-8.97, 7.87, 17.31], [-10.41, 6.17, 17.79], [-13.43, 5.18, 7.34], [-13.44, 7.53, 7.76], [-11.94, 5.82, 7.76], [-11.94, 6.87, 9.26], [-13.43, 5.17, 9.63], [-13.44, 7.44, 9.92], [-11.94, 4.59, 11.23], [-11.94, 6.84, 11.56], [-13.44, 5.14, 11.88], [-13.44, 6.26, 13.19], [-11.94, 4.57, 13.49], [-11.94, 6.83, 13.83], [-11.94, 7.97, 15.11], [-13.42, 6.28, 15.44], [-11.93, 4.57, 15.78], [-11.94, 5.67, 17.14], [-11.85, 7.89, 17.26], [-13.28, 6.12, 18.17], [-7.46, 5.18, 7.34], [-8.96, 3.56, 7.76], [-5.97, 5.82, 7.76], [-7.46, 2.91, 9.26], [-7.46, 5.17, 9.63], [-8.96, 3.47, 9.92], [-5.97, 4.59, 11.23], [-7.46, 2.88, 11.56], [-7.46, 5.14, 11.88], [-7.46, 6.26, 13.19], [-5.97, 4.56, 13.49], [-7.46, 2.85, 13.82], [-7.48, 3.97, 15.11], [-7.48, 6.24, 15.42], [-5.99, 4.52, 15.78], [-6.02, 5.62, 17.13], [-7.52, 3.91, 17.28], [-7.5, 6.21, 17.63], [-4.48, 5.18, 7.34], [-5.97, 3.56, 7.76], [-4.48, 1.85, 7.76], [-4.48, 2.91, 9.26], [-4.48, 5.17, 9.63], [-5.97, 3.47, 9.92], [-2.99, 4.59, 11.23], [-4.48, 2.88, 11.56], [-4.48, 5.14, 11.88], [-5.97, 2.3, 13.19], [-2.99, 4.56, 13.52], [-4.48, 2.85, 13.84], [-4.49, 3.96, 15.14], [-4.5, 6.23, 15.46], [-3.02, 4.53, 15.83], [-3.07, 5.62, 17.21], [-4.56, 3.9, 17.34], [-4.57, 6.21, 17.78], [0.0, 1.21, 7.34], [-0.0, 3.56, 7.76], [-19.41, 9.78, 7.76], [-19.41, 10.84, 9.26], [0.0, 1.21, 9.63], [0.0, 3.47, 9.92], [-19.41, 8.56, 11.23], [-19.41, 10.81, 11.56], [0.0, 1.17, 11.88], [0.0, 2.3, 13.19], [-19.4, 8.53, 13.54], [-19.41, 10.79, 13.87], [-20.89, 7.95, 15.18], [-0.0, 2.28, 15.49], [-19.39, 8.51, 15.89], [-19.4, 9.63, 17.21], [1.45, 3.98, 17.4], [-0.05, 2.18, 17.92], [-2.98, 1.21, 7.34], [-2.99, 3.56, 7.76], [-1.49, 1.85, 7.76], [-1.49, 2.91, 9.26], [-2.98, 1.21, 9.63], [-2.99, 3.47, 9.92], [-1.49, 0.62, 11.23], [-1.49, 2.88, 11.56], [-2.99, 1.17, 11.88], [-2.99, 2.3, 13.19], [-1.5, 0.6, 13.52], [-1.49, 2.85, 13.86], [-1.51, 3.97, 15.17], [-2.99, 2.27, 15.47], [-0.01, 4.52, 15.85], [-1.53, 1.7, 17.14], [-1.58, 3.95, 17.5], [-3.04, 2.27, 17.63], [-1.77, 4.03, 30.97], [0.32, 3.24, 31.22], [-2.52, 2.04, 28.82], [-1.78, 4.03, 28.91], [-1.77, 4.03, 26.64], [-3.86, 4.82, 26.64], [-2.51, 2.06, 24.34], [-1.77, 4.05, 24.4], [-1.74, 4.06, 22.14], [-2.49, 2.08, 22.12], [-2.55, 2.12, 19.92], [-1.75, 4.08, 19.81], [-5.95, 5.62, 30.97], [-3.86, 4.82, 31.22], [-6.7, 3.63, 28.82], [-5.96, 5.61, 28.91], [-5.95, 5.61, 26.64], [-8.04, 6.41, 26.64], [-6.7, 3.64, 24.39], [-5.95, 5.62, 24.44], [-5.95, 5.64, 22.22], [-6.69, 3.66, 22.16], [-6.63, 3.64, 19.98], [-5.95, 5.65, 20.05], [-4.61, 2.84, 30.97], [-2.52, 2.05, 31.22], [-3.87, 4.82, 28.82], [-4.61, 2.84, 28.91], [-4.61, 2.84, 26.64], [-6.7, 3.63, 26.64], [-3.87, 4.84, 24.37], [-4.6, 2.85, 24.42], [-4.56, 2.87, 22.18], [-3.84, 4.86, 22.14], [-3.86, 4.92, 19.97], [-4.56, 2.93, 19.91], [-10.13, 7.2, 30.97], [-8.04, 6.41, 31.22], [-10.88, 5.22, 28.82], [-10.14, 7.2, 28.91], [-10.13, 7.2, 26.64], [-12.22, 7.99, 26.64], [-10.9, 5.21, 24.34], [-10.14, 7.19, 24.39], [-10.13, 7.18, 22.22], [-10.9, 5.2, 22.08], [-10.86, 5.12, 19.89], [-10.34, 7.23, 18.99], [-8.79, 4.43, 30.97], [-6.7, 3.63, 31.22], [-8.05, 6.41, 28.82], [-8.79, 4.42, 28.91], [-8.79, 4.42, 26.64], [-10.88, 5.22, 26.64], [-8.02, 6.4, 24.36], [-8.79, 4.43, 24.42], [-8.83, 4.45, 22.15], [-8.04, 6.41, 22.14], [-7.91, 6.39, 19.94], [-8.77, 4.45, 19.88], [-14.31, 8.79, 30.97], [-12.22, 8.0, 31.22], [-15.06, 6.8, 28.82], [-14.32, 8.79, 28.91], [-14.31, 8.79, 26.64], [-16.4, 9.58, 26.64], [-15.08, 6.79, 24.34], [-14.33, 8.77, 24.4], [-14.37, 8.75, 22.16], [-15.08, 6.76, 22.12], [-15.16, 6.73, 19.95], [-14.36, 8.67, 19.84], [-12.97, 6.01, 30.97], [-10.88, 5.22, 31.22], [-12.23, 7.99, 28.82], [-12.97, 6.01, 28.91], [-12.97, 6.01, 26.64], [-15.06, 6.8, 26.64], [-12.25, 7.99, 24.33], [-12.99, 6.0, 24.39], [-12.97, 5.97, 22.13], [-12.25, 7.96, 22.1], [-12.35, 7.97, 19.91], [-12.99, 5.95, 19.84], [-18.49, 10.38, 30.97], [-16.4, 9.58, 31.22], [-19.24, 8.39, 28.82], [-18.5, 10.37, 28.91], [-18.49, 10.37, 26.64], [0.32, 3.23, 26.64], [-19.23, 8.38, 24.33], [-18.48, 10.37, 24.4], [-18.47, 10.36, 22.12], [-19.25, 8.39, 22.09], [-19.22, 8.36, 19.92], [-18.49, 10.35, 19.84], [-17.15, 7.6, 30.97], [-15.06, 6.81, 31.22], [-16.41, 9.58, 28.82], [-17.15, 7.6, 28.91], [-17.15, 7.6, 26.64], [-19.24, 8.39, 26.64], [-16.41, 9.57, 24.37], [-17.16, 7.59, 24.4], [-17.19, 7.58, 22.17], [-16.42, 9.56, 22.06], [-16.36, 9.54, 19.66], [-17.21, 7.6, 19.88], [-0.43, 1.25, 30.97], [-19.24, 8.39, 31.22], [0.31, 3.23, 28.82], [-0.43, 1.25, 28.91], [-0.43, 1.25, 26.64], [-2.52, 2.04, 26.64], [0.34, 3.23, 24.33], [-0.43, 1.26, 24.38], [-0.42, 1.27, 22.17], [0.33, 3.25, 22.12], [0.27, 3.31, 19.95], [-0.36, 1.28, 19.4]], "largest_force_eV_per_A": 0.077}, "run_times": ["structure search with the learned potential PET-MAD and D3 (264 atoms): 298 s on 16 vCPUs (Intel Xeon).", "r²SCAN+rVV10 relaxation of a slab in our DFT code, 3 runs (120 to 264 atoms): 198 to 1,725 s each on 16 vCPUs (AMD EPYC, Intel Xeon).", "r²SCAN+rVV10 single point of a slab in our DFT code (264 atoms): 230 s on 60 vCPUs (AMD EPYC).", "r²SCAN+rVV10 single point of a slab in our DFT code, 2 runs (120 to 144 atoms): 91 to 205 s each on 16 vCPUs (AMD EPYC)."]}